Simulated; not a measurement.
{"formula": "HfNb2Al", "space_group": "P2_1/m", "property": "optical response and colour of a metal", "method": {"name": "r²SCAN", "program": "dft", "known_error": "In our tests on 21 metals, its reflectance near 633 nm missed the measured one by 4 percentage points in the median, but by 19 to 28 in copper, TiN and AuAl₂, and in an earlier test by 38 in VN."}, "notes": ["The spectrum is that of independent particles, without local fields or spin–orbit coupling. The free electrons' damping isn't calculated, but taken as 0.1 eV. The transitions between bands are smeared by 0.1 eV, and their lifetimes, which would smooth peaks and dips, are left out.", "A reflectance is a flat surface's at normal incidence, and the colour is that of its mirror reflection in daylight. They and ε are means over polarisations. The film is free-standing and has that mean ε, and the sunlight is AM1.5G. The sphere is far smaller than the wavelength, and a value for a range is a mean over photon energy.", "The lowest plasmon is taken as the first energy at which ε₁ rises through zero with an ε₂ under 2, or under 5 if that zero is sharp. The strongest peak of energy loss can lie far higher. Over 8 eV ε₁ often grazes zero, so the plasmon can be many eV wide, and another zero could have counted. Its energy hasn't been tested against measurement."], "values": {"unscreened_plasma_energy_of_free_electrons_eV": 4.36, "least_unscreened_plasma_energy_over_polarisations_eV": 2.71, "polarisation_of_plasmon_and_onset": "in the direction in which the crystal conducts best", "lowest_plasmon_eV": 19.03, "interband_onset_eV": null, "reflectance_percent": {"450 nm": 49, "550 nm": 60, "633 nm": 60, "650 nm": 60}, "permittivity_at_633_nm": {"ε1": -4.0, "ε2": 24}, "interband_ε2": {"0.5 eV": 76, "0.75 eV": 60, "1 eV": 39, "1.25 eV": 33, "1.5 eV": 30, "2 eV": 23, "3 eV": 15, "5 eV": 12}, "plasmonic_quality_−ε1/ε2_at_633_nm": 0.17, "colour_CIELAB": {"L*": 81, "a*": -2, "b*": 8, "C*": 9}, "sunlight_absorbed_by_an_opaque_piece_percent": 38, "daylight_through_a_10_nm_film_percent": 21, "width_of_hyperbolic_range_eV": 0.0, "absorption_of_a_small_sphere_in_water_um2_per_um3": {"400 to 700 nm": 15, "700 to 1350 nm": 4.4}, "mean_interband_ε2_from_800_to_2500_nm": 45}, "structure": {"cell": {"a": 3.413, "b": 4.34, "c": 10.241, "beta": 99.55}, "sites": [["Hf", "2e", 0.1953, 0.25, 0.3923], ["Nb", "2e", 0.5657, 0.25, 0.132], ["Nb", "2e", 0.9462, 0.25, 0.892], ["Al", "2e", 0.3387, 0.25, 0.6761]], "relaxed_in": "r²SCAN", "starting_structure": "a calculated one from the Alexandria database"}, "ground_state": {"method": "r²SCAN", "program": "dft", "energy_above_hull_meV_per_atom": 55, "magnetic_order": "none"}, "notes_on_the_results": {"notes": ["The free electrons' plasma energy is 4.36 eV (5.8 along a, 4.1 along b and 2.7 perpendicular to the ab plane). The plasmon is given for light polarised in the direction in which the crystal conducts best. That polarisation's ε₁ first rises through zero at 2.79 eV, but with an ε₂ of 14 that is too damped to count as a plasmon. The lowest zero that is sharp, or has little loss, is the plasmon at 19.03 eV.", "For light polarised in the direction in which the crystal conducts best, the ε₂ of the transitions between bands is already over 1 at 0.3 eV, the lowest energy that is looked at, so no onset is given. A clear window, in which it stays under 1 just above the plasmon, is looked for only where the plasmon lies under 5 eV.", "At 633 nm, by axis, ε is −6.5 + 28i perpendicular to the ab plane, −5.9 + 22i along a and 0.55 + 22i along b. Depending on the polarisation, the reflectance runs from 55 to 63%, a contrast of 8 points.", "The absorption of a small sphere of it in water has no strong, clear peak between 0.5 and 5 eV, but rises to 45 μm² per μm³ by 5 eV. The sphere's plasmon needs ε₁ near −3.5 and a small ε₂.", "From 2.50 eV to 3.21 eV, ε₁ is negative for one polarisation and positive for another, and that is the widest of several such stretches. But to count as hyperbolic it has to be larger in size than ε₂ in both, and no such range is 0.05 eV wide. Within that stretch it comes nearest at 2.87 eV, where ε is −1.5 + 12i perpendicular to the ab plane and 2.1 + 17i along b.", "The remaining notes are on the crystal's structure and ground state.", "The crystal's structure is within 0.1 Å of space group Cmcm."]}, "run_times": {"this_property": ["r²SCAN single point with independent-particle optics (8 atoms, 448 k-points, 224-point k-mesh for the optics, 132 bands, k·p interpolation between the k-points): 2.4 min on 4 vCPUs (AMD EPYC)."]}}